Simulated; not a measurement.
{"formula": "AgPdAuF6", "space_group": "P4_2nm", "property": "relaxed structure and formation energy", "method": {"name": "r²SCAN", "program": "dft", "known_error": "On oxides and halides in our tests, it missed measured formation enthalpies by 0.07 eV per atom and volumes by 1% on average. Its competing phases and elements may have used any of our builds. Put on one zero, their energies agreed within 0.13 meV per atom in nine of ten, but about one magnetic run in fifty ended in another state."}, "notes": ["The values with spin–orbit coupling rest on a further run, with no atom moved. All the others leave it out.", "The hull is built from a list of measured and predicted phases of these elements, in the same method. Most of those were relaxed by a learned potential and then loosely by DFT, which in a few left the potential's cell as it was.", "In our tests the cohesive energies of 22 transition metals missed by 0.4 eV per atom on average, and a compound carries its elements' errors in proportion.", "A label such as F1 counts that element's sites, in the structure's order.", "The formation energy is relative to fcc Ag, fcc Pd (ferromagnetic in r²SCAN, unlike the real metal; the moments lower that metal by about 10 meV per Pd atom), fcc Au and F₂ molecules.", "Our list of phases has no other structure of this formula, so none was compared.", "r²SCAN puts Cu's and Ag's filled d levels too high, so such a compound's gap is typically 1 to 2 eV too narrow, and can close.", "With spin–orbit coupling a gap in r²SCAN is usually too narrow, so it needn't be nearer the real one than the gap without."], "caution": "Some of these results are doubtful; see the notes after them.", "values": {"formation_energy_eV_per_atom": -1.231, "energy_above_hull_meV_per_atom": 100, "cohesive_energy_eV_per_atom": 2.97, "band_gap_eV": 0.57, "gap_is_direct": false, "least_direct_gap_eV": 0.62, "density_g_per_cm3": 6.44, "volume_Å3_per_atom": 15.05, "magnetic_order": "none", "formation_energy_with_spin_orbit_eV_per_atom": -1.227, "band_gap_with_spin_orbit_eV": 0.46, "least_direct_gap_with_spin_orbit_eV": 0.52, "dimensions_of_bonding": 3, "is_polar": true, "nearest_neighbours_Å": {"Pd–F": 1.96, "Au–F": 2.26, "Ag–F": 2.29}, "neighbours": {"Ag": "6 F (2 at 2.29, 2 at 2.38 and 2 at 2.46 Å) [AgF₆ octahedron, angles 66 to 104°]", "Pd": "6 F (2 at 1.96, 2 at 1.98 and 2 at 1.99 Å) [PdF₆ octahedron, angles 83 to 96°]", "Au": "6 F (2 at 2.26, 2 at 2.37 and 2 at 2.45 Å) [AuF₆ octahedron, angles 65 to 104°]", "F1": "1 Pd at 1.98 Å, 1 Ag at 2.29 Å and 1 Au at 2.45 Å", "F2": "1 Pd at 1.99 Å, 1 Au at 2.26 Å and 1 Ag at 2.46 Å", "F3": "1 Pd at 1.96 Å, 1 Au at 2.37 Å and 1 Ag at 2.38 Å"}, "shortest_distances_of_other_pairs_Å": {"Ag–Au": 3.47, "Ag–Pd": 3.53, "Pd–Au": 3.55}, "lowest_mixture_of_other_formulas": [{"formula": "AgAuF4", "space_group": "I4/mcm", "share_of_atoms": 0.667, "formation_energy_eV_per_atom": -1.29, "structure_is_from": "the Materials Project"}, {"formula": "PdF2", "space_group": "Pa-3", "share_of_atoms": 0.333, "formation_energy_eV_per_atom": -1.412, "structure_is_from": "the Materials Project"}], "energy_above_that_mixture_meV_per_atom": 100}, "structure": {"cell": {"a": 5.067, "c": 10.548}, "sites": [["Ag", "2a", 0, 0, 0], ["Pd", "2a", 0, 0, 0.3348], ["Au", "2a", 0, 0, 0.6713], ["F", "4c", 0.1831, 0.1831, 0.475], ["F", "4c", 0.1873, 0.1873, 0.1959], ["F", "4c", 0.2267, 0.2267, 0.8346]], "relaxed_in": "r²SCAN", "before_relaxation": {"source": "a calculated one from the Alexandria database", "space_group": "P4_2nm", "cell": {"a": 5.16, "c": 10.629}, "sites": [["Ag", "2a", 0, 0, 0], ["Pd", "2a", 0, 0, 0.3358], ["Au", "2a", 0, 0, 0.6735], ["F", "4c", 0.1824, 0.1824, 0.48], ["F", "4c", 0.1885, 0.1885, 0.1947], ["F", "4c", 0.2247, 0.2247, 0.8337]]}}, "notes_on_the_results": {"notes": ["DFT reaches this structure both by itself and after a learned potential has taken the relaxation's first steps. No distortion of lower symmetry was looked for, except any that an order of spins or orbitals brings, so the crystal may be unstable against one.", "With a gap as narrow as this crystal's, r²SCAN can put the wrong valley lowest, as it does in Ge.", "Through its 6 F, Ag shares edges with 1 Pd and 1 Au, and corners with 4 Pd and 4 Au. Through its 6 F, Pd shares edges with 1 Ag and 1 Au, and corners with 4 Ag and 4 Au. Through its 6 F, Au shares edges with 1 Ag and 1 Pd, and corners with 4 Ag and 4 Pd.", "The PdF₂ in the mixture lies 2 meV per atom below its usual form, which is in space group P4_2/mnm (COD 2310524).", "No moments survive from a start with parallel spins.", "The band gap is indirect, from a point near k = (0.25, 0.25, 0) to A. The least direct gap lies at A. Here k is in the reciprocal axes of the conventional cell."]}, "run_times": {"relaxation_and_ground_state": ["The learned potential PET-MAD, first guess at the structure, which DFT may not use (18 atoms): 11 s on 4 vCPUs (Intel Xeon).", "r²SCAN single point, 5 runs (18 atoms): from 13 s (75 k-points) to 22 s (144 k-points) on 4 vCPUs (AMD EPYC), summing to 98 s.", "r²SCAN relaxation, 2 runs (18 atoms): 15 s (75 k-points, 5 steps) and 17 s (64 k-points, 8 steps) on 16 vCPUs (AMD EPYC).", "r²SCAN relaxation (18 atoms, 64 k-points, 2 steps): 12 s on 4 vCPUs (AMD EPYC).", "r²SCAN single point with band energies (18 atoms, 72 k-points, bands at 70 k-points): 16 s on 16 vCPUs (AMD EPYC).", "r²SCAN single point with band energies (18 atoms, 72 k-points, bands at 17 k-points): 20 s on 4 vCPUs (AMD EPYC).", "r²SCAN+SOC single point with band energies, 2 runs (18 atoms, 75 k-points): 23 s (bands at 12 k-points) and 25 s (with a search for the band edges over many further k-points) on 16 vCPUs (AMD EPYC).", "Together these used 35 vCPU-minutes."]}}